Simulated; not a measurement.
{"formula": "HfSe4Br2Cl4", "space_group": "P-1", "property": "Bader charges", "method": {"name": "r²SCAN+rVV10, with Bader's analysis of the density", "program": "our DFT code", "known_error": "In our tests on over 100 crystals, our DFT code's and VASP's mean charges of an element differed by 0.01 e in the median, and by about 0.3 e at most, in perchlorates, where our DFT code's match a calculation with all the electrons."}, "notes": ["Sites are numbered by element in the order of the structure's list, and are given only where an element's atoms differ by 0.05 e or more.", "A Bader charge is not an oxidation state: in a salt it's usually smaller, and in an alloy it also counts how the atoms share the space.", "Our own script averages the atoms' charges, and gives any maximum of the density on a bond between two like atoms of a non-metal or metalloid to those atoms.", "The values leave out spin–orbit coupling."], "caution": "The crystal's structure or ground state is in some doubt; see the notes after the results.", "values": {"mean_charges_e": {"Hf": 2.44, "Se": 0.31, "Br": -0.55, "Cl": -0.65}, "charges_of_unlike_sites_e": {"Se1": 0.34, "Se2": 0.29}, "mean_basin_volumes_Å3": {"Hf": 11.8, "Se": 26.0, "Br": 34.9, "Cl": 31.7}}, "structure": {"cell": {"a": 7.198, "b": 7.32, "c": 7.83, "alpha": 62.99, "beta": 84.83, "gamma": 61.99}, "sites": [["Hf", "1a", 0, 0, 0], ["Se", "2i", 0.3369, 0.1186, 0.3025], ["Se", "2i", 0.3889, 0.253, 0.4988], ["Br", "2i", 0.0398, 0.3811, 0.8065], ["Cl", "2i", 0.1149, 0.8942, 0.7444], ["Cl", "2i", 0.3766, 0.7857, 0.1497]], "relaxed_in": "r²SCAN+rVV10", "starting_structure": "a calculated one from the Open Quantum Materials Database"}, "ground_state": {"method": "r²SCAN+rVV10", "program": "our DFT code", "energy_above_hull_meV_per_atom": 9, "magnetic_order": "none"}, "notes_on_the_results": {"notes": ["The basins leave out 3% of the cell, where the density is under 0.001 electrons per bohr³.", "The remaining notes are on the crystal's structure and ground state.", "In our tests on crystals of molecules, so narrow a gap in r²SCAN+rVV10 was typically 25 to 40% narrower than HSE06's."]}, "run_times": {"this_property": ["Our DFT code, r²SCAN+rVV10 single point with Bader charges (11 atoms, 144 k-points): 31 s on 16 vCPUs (Intel Xeon)."]}}